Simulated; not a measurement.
{"formula": "Rb2CaPu3O12", "space_group": "C2", "property": "relaxed structure and formation energy", "method": {"name": "r²SCAN", "program": "dft", "known_error": "On compounds of Pa to Cm in our tests, with or without rVV10, it missed over 50 measured formation enthalpies by 0.07 to 0.08 eV per atom and 147 volumes by 2.2% on average."}, "notes": ["A learned potential took the relaxation's first steps, and DFT finished it. No distortion of lower symmetry was looked for, except any that an order of spins or orbitals brings, so the crystal may be unstable against one.", "The values with spin–orbit coupling rest on a further run, with no atom moved and the spins started along c. All the others leave it out. With Pa to Cm we haven't tested the coupling's effect on the formation energy against measurement, and it can differ much between functionals and between programs.", "The hull is built from a list of measured and predicted phases of these elements, in the same method. Most of those were relaxed by a learned potential and then loosely by DFT, which in a few left the potential's cell as it was.", "In our tests the cohesive energies of Th to Cm missed by up to 1 eV per atom.", "The density takes Pu's mass number as 244.", "A label such as Pu1 counts that element's sites, in the structure's order.", "The formation energy is relative to bcc Rb, fcc Ca, distorted δ-Pu (not its usual form, antiferromagnetic in r²SCAN, unlike the real metal) and O₂ molecules.", "Our list of phases has no other structure of this formula, so none was compared.", "A partly filled 5f shell has several states in r²SCAN, and a calculation can end in one that is up to 0.1 eV per atom above the lowest, with another gap and another ranking of the magnetic orders. An order of the 5f electrons can distort a crystal far more here than it really does: in our tests it strained a cubic one by 3.5%.", "The moments on plutonium are the spins alone, without the orbital moment, which opposes the spin and is usually as large or larger. The real moments on plutonium, and their order, may be quite different, or they may vanish.", "Plutonium has no stable isotope, so this crystal is radioactive.", "Its gap is called direct or indirect in the zone of the magnetic cell, which is twice as large as the crystal's primitive cell and folds its bands. r²SCAN puts the filled 5f levels of plutonium too high and the empty ones too low, so the real gap may be much wider than r²SCAN's, as it was by 1.5 to 2 eV in our tests of three dioxides.", "With spin–orbit coupling a gap in r²SCAN is usually too narrow, so it needn't be nearer the real one than the gap without.", "r²SCAN can choose the wrong magnetic order, or give one to a crystal that really has none."], "caution": "Some of these results are doubtful; see the notes after them.", "values": {"formation_energy_eV_per_atom": -2.547, "energy_above_hull_meV_per_atom": 56, "cohesive_energy_eV_per_atom": 5.18, "band_gap_eV": 1.01, "gap_is_direct": false, "least_direct_gap_eV": 1.07, "density_g_per_cm3": 5.72, "volume_Å3_per_atom": 18.31, "magnetic_order": "antiferromagnetic", "kind_of_order_is_decided_in_this_method": true, "net_moment_μB_per_formula_unit": 0.0, "formation_energy_with_spin_orbit_eV_per_atom": -2.637, "band_gap_with_spin_orbit_eV": 0.76, "dimensions_of_bonding": 3, "is_polar": true, "nearest_neighbours_Å": {"Pu–O": 1.83, "Ca–O": 2.3, "Rb–O": 3.06}, "neighbours": {"Rb": "9 O at 3.06 to 3.71 Å [5 more O at 3.84 to 3.94 Å]", "Ca": "6 O (2 at 2.30, 2 at 2.32 and 2 at 2.35 Å) [CaO₆ octahedron, angles 81 to 98°]", "Pu1": "6 O (2 at 1.83 and 4 at 2.18 Å, the nearest two 179° apart) [PuO₆ octahedron, uneven bonds, angles 82 to 96°]", "Pu2": "6 O at 1.85 to 2.10 Å [PuO₆ octahedron, uneven bonds, angles 87 to 93°]", "O1": "1 Pu at 1.83 Å, 1 Ca at 2.35 Å and 2 Rb at 3.35 and 3.63 Å", "O2": "2 Pu at 2.04 and 2.18 Å (139° apart) and 2 Rb at 3.11 and 3.37 Å", "O3 and O6": "2 Pu at 2.02 to 2.18 Å (142 to 146° apart) and 1 Rb at 3.38 to 3.71 Å", "O4": "1 Pu at 1.86 Å, 1 Ca at 2.32 Å and 1 Rb at 3.06 Å", "O5": "1 Pu at 1.85 Å, 1 Ca at 2.30 Å and 1 Rb at 3.59 Å"}, "shortest_distances_of_other_pairs_Å": {"Ca–Pu": 3.76, "Pu–Pu": 3.95}, "lowest_mixture_of_other_formulas": [{"formula": "RbPuO4", "space_group": "P2_1/c", "share_of_atoms": 0.667, "formation_energy_eV_per_atom": -2.411, "structure_is_by_analogy": true}, {"formula": "Ca2Pu2O7", "space_group": "P-1", "share_of_atoms": 0.306, "formation_energy_eV_per_atom": -3.253, "structure_is_by_analogy": true}, {"formula": "O2", "space_group": "C2/m", "share_of_atoms": 0.028, "formation_energy_eV_per_atom": -0.028, "structure_is_from": "the Materials Project"}], "energy_above_that_mixture_meV_per_atom": 56}, "structure": {"cell": {"a": 12.863, "b": 8.036, "c": 7.528, "beta": 122.09}, "sites": [["Rb", "4c", 0.1124, 0, 0.3711], ["Ca", "2a", 0, 0.5443, 0], ["Pu", "2b", 0, 0.5485, 0.5], ["Pu", "4c", 0.2489, 0.799, 0.9984], ["O", "4c", 0.0827, 0.5506, 0.3634], ["O", "4c", 0.1167, 0.7532, 0.6936], ["O", "4c", 0.1213, 0.3508, 0.7001], ["O", "4c", 0.135, 0.7636, 0.0751], ["O", "4c", 0.1395, 0.3338, 0.082], ["O", "4c", 0.1949, 0.0489, 0.9394]], "relaxed_in": "r²SCAN", "before_relaxation": {"source": "a calculated one from the Alexandria database", "space_group": "R-3m", "cell": {"a": 8.004, "c": 18.305}, "sites": [["Rb", "6c", 0, 0, 0.377], ["Ca", "3a", 0, 0, 0], ["Pu", "9d", 0.5, 0, 0.5], ["O", "18h", 0.1272, 0.8728, 0.1794], ["O", "18h", 0.1465, 0.8535, 0.935]]}}, "notes_on_the_results": {"notes": ["The crystal's relaxation began in space group R-3m with 18 atoms in the primitive cell, and didn't keep that symmetry.", "Through its 6 O, Ca shares corners with 6 Pu. Through its 6 O, each Pu shares corners with 2 Ca and 4 Pu (Pu–O–Pu 139 to 146°). That count leaves out Rb.", "Against the structure on which the magnetic orders were first compared, the lowest one's relaxation strains the crystal by up to 1.1% and shifts atoms by up to 0.36 Å.", "Its band edges weren't searched for again with spin–orbit coupling, so its gap with that may be too wide."]}, "run_times": {"relaxation_and_ground_state": ["The learned potential PET-OMat, first guess at the structure, which DFT may not use (18 atoms): 10 s on 4 vCPUs (AMD EPYC).", "r²SCAN single point, 3 runs (18 atoms): from 29 s (4×4×4 k-mesh, light settings) to 51 s (4×4×4 k-mesh, spin-polarised, light settings) on 4 vCPUs (Intel Xeon), summing to 1.9 min.", "r²SCAN single point, 21 runs (spin-polarised): from 16 s to 3.5 min (both of those: 36 atoms, 32 k-points, light settings) on 16 vCPUs, summing to 24 min.", "r²SCAN relaxation, 2 runs (spin-polarised): 71 s (18 atoms, 5×5×5 k-mesh, 8 steps) and 6.4 min (36 atoms, 36 k-points, 22 steps) on 16 vCPUs.", "r²SCAN single point with band energies, 3 runs (36 atoms, spin-polarised): from 2.6 min (12 k-points, bands at 12 k-points) to 7.4 min (60 k-points, bands at 70 k-points) on 16 vCPUs (Intel Xeon), summing to 17 min.", "r²SCAN+SOC single point with band energies (36 atoms, 12 k-points, bands at 12 k-points): 10 min on 16 vCPUs (Intel Xeon).", "Together these used 16 vCPU-hours."]}}